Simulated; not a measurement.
{"material": "amorphous Hf₉₅Zr₅ oxide", "family": "amorphous high-κ oxides", "design": {"base": "Hf", "second": "Zr", "second_percent": 5, "third": null, "third_percent": 0, "fourth": null, "fourth_percent": 0, "nitrogen": 0}, "nominal_atomic_percent": {"Hf": 31.67, "O": 66.67, "Zr": 1.67}, "method": "One cell of this glass, which learned potentials quenched from the melt and DFT then relaxed. One cell's values scatter about the glass's. Springs kept the hot anions from pairing. So fast a quench leaves more disorder than a real glass has, and the composition may really crystallise or unmix. VASP then calculated the cells in r²SCAN+rVV10 at one k-point, without spin. A cell counts as relaxed if no force is over 0.15 eV/Å. A learned potential proposes how the ions follow a strain or a field, and directions in which it slides are pinned. That can leave one cell's modulus a fifth too high. The moduli are Voigt's averages, an upper bound. Neighbours are counted within 1.32 times the cation's usual distance to its three nearest anions, and their means are over the cations. The mean bond length averages each kind of bond's median. The formation energy is from the elements' crystals and molecules, whose runs had their own cutoff and k-meshes, with no correction. The electrons' responses are plain r²SCAN's. The spectrum is of independent electrons on a finer mesh, with the empty bands raised by HSE06's shift. Tauc's line is fitted where α is 30,000 to 200,000 per cm, and no gap is given where it ends well below the cells' lowest transitions. The index is at 633 nm, from ε∞ in a finite field, with that spectrum's dispersion.", "check_against_measurements": {"summary": "Against measurements on dense films and bulk glasses of oxides and oxynitrides, this method's mean error, and its root-mean-square error in a change, were: density 1% low and 5% (45 cases); Young's modulus 18% low and 21% (29 cases); index 1% high and 3% (34 cases); dielectric constant κ 3% low and 37% (76 cases); Tauc gap 13% low and 23% (31 cases, and 1 with no value). Over amorphous materials of all sorts, they were 1% high and 2% for 50 bond lengths, and 1% high and 13% for 53 coordination numbers. No formation energy or thermal conductivity was compared.", "properties": {"density": {"bar": "met", "least_change_taken_as_resolved": "12%"}, "Young's modulus": {"bar": "missed, with an error in a change of 21% (23% among films), against a bar of 11% and 64% for predicting no change", "least_change_taken_as_resolved": "26%"}, "refractive index": {"bar": "missed, with an error in a change of 4.1% among films, against a bar of 3.5% and 19% for predicting no change", "least_change_taken_as_resolved": "7%"}, "dielectric constant κ": {"bar": "missed, with an error in a change of 37% (45% among films), against a bar of 15% and 90% for predicting no change", "least_change_taken_as_resolved": "57%"}, "Tauc gap": {"bar": "missed, with an error in a change of 23%, against a bar of 9% and 39% for predicting no change", "least_change_taken_as_resolved": "26%"}, "mean bond length": {"bar": "missed, with an error in a change of 2.7% among films, against a bar of 2% and 22% for predicting no change", "least_change_taken_as_resolved": "4%"}, "mean coordination number": {"bar": "missed, with an error in a change of 13% (15% among films), against a bar of 10% and 69% for predicting no change", "least_change_taken_as_resolved": "17%"}}}, "atoms_in_the_cell": {"Hf": 32, "O": 66, "Zr": 1}, "density_g_per_cm3": 9.167, "youngs_modulus_gpa": 113.986, "mean_coordination": 6.212, "mean_bond_length_angstrom": 2.097, "formation_energy_ev_per_atom": -3.716, "bulk_modulus_gpa": 82.32, "shear_modulus_gpa": 44.904, "failures": [], "structure_from_the_learned_potential": {"cubic_cell_side_angstrom": 10.786, "positions_angstrom": {"Hf": [[7.035, 10.691, 1.972], [3.307, 6.942, 5.542], [3.192, 6.633, 1.349], [8.321, 4.678, 6.421], [3.926, 0.332, 3.137], [1.193, 8.395, 3.774], [9.26, 7.778, 6.513], [8.578, 1.852, 9.457], [0.511, 2.544, 5.909], [8.577, 8.691, 10.164], [10.068, 2.357, 2.814], [4.079, 3.107, 4.879], [5.766, 7.282, 7.807], [0.91, 2.752, 10.597], [6.767, 3.046, 1.657], [9.324, 5.167, 0.816], [5.344, 5.779, 3.452], [9.348, 10.318, 4.351], [3.075, 5.311, 9.003], [7.224, 1.7, 6.54], [4.141, 9.242, 10.365], [6.265, 9.083, 4.94], [10.367, 10.566, 8.053], [0.906, 5.231, 3.226], [8.393, 7.102, 3.283], [4.476, 1.648, 9.587], [6.427, 6.574, 0.393], [10.627, 5.015, 8.608], [2.689, 10.447, 6.759], [6.203, 4.155, 8.95], [0.894, 10.279, 1.187], [3.717, 3.542, 1.491]], "O": [[1.429, 9.384, 8.071], [2.802, 4.887, 2.75], [10.513, 1.221, 4.526], [10.504, 9.021, 0.129], [2.815, 7.223, 10.164], [5.483, 9.836, 3.226], [2.172, 9.615, 10.584], [4.841, 7.907, 0.902], [5.329, 3.15, 0.219], [7.356, 0.019, 5.396], [4.356, 5.139, 5.131], [8.386, 7.177, 0.929], [4.783, 8.355, 6.047], [2.423, 9.894, 2.566], [4.892, 5.483, 1.441], [5.753, 1.407, 2.413], [6.527, 7.22, 4.253], [7.929, 9.154, 3.33], [4.75, 0.208, 0.216], [8.614, 0.857, 2.874], [2.34, 3.175, 5.776], [10.032, 8.162, 4.54], [7.983, 3.487, 8.156], [10.477, 6.228, 10.283], [10.713, 9.756, 2.876], [3.842, 6.413, 7.419], [2.749, 4.881, 0.239], [3.648, 0.456, 5.07], [1.325, 6.333, 8.226], [9.238, 6.118, 7.651], [1.437, 6.456, 4.762], [8.688, 6.161, 5.117], [8.644, 3.573, 2.127], [0.346, 3.956, 1.488], [3.679, 0.43, 8.28], [1.427, 7.198, 2.157], [9.125, 1.349, 7.435], [7.376, 4.712, 10.714], [0.435, 1.401, 1.463], [8.666, 10.562, 9.331], [7.138, 9.45, 0.502], [9.786, 3.63, 10.066], [5.417, 2.386, 6.07], [4.919, 8.818, 8.684], [3.234, 2.235, 3.048], [4.254, 3.597, 8.656], [1.501, 3.836, 8.958], [9.766, 9.815, 6.28], [3.854, 7.186, 3.492], [7.189, 7.421, 9.39], [7.348, 8.218, 6.636], [1.101, 0.839, 6.879], [5.358, 3.715, 3.15], [8.018, 3.029, 5.348], [10.762, 1.234, 9.631], [9.888, 8.465, 8.44], [9.935, 5.988, 2.603], [10.295, 3.95, 6.864], [2.842, 2.194, 0.141], [6.404, 1.815, 8.754], [7.665, 1.588, 0.514], [5.2, 5.901, 9.538], [0.125, 3.657, 4.156], [6.531, 5.341, 7.271], [2.242, 8.824, 5.433], [7.14, 5.721, 2.37]], "Zr": [[1.004, 8.008, 9.515]]}}, "structure_relaxed_by_dft": {"cubic_cell_side_angstrom": 10.75, "positions_angstrom": {"Hf": [[6.989, 10.672, 1.94], [3.263, 6.927, 5.53], [3.169, 6.609, 1.336], [8.299, 4.664, 6.389], [3.908, 0.342, 3.107], [1.189, 8.393, 3.728], [9.234, 7.749, 6.477], [8.551, 1.829, 9.446], [0.49, 2.519, 5.909], [8.543, 8.647, 10.106], [10.029, 2.347, 2.833], [4.066, 3.095, 4.884], [5.757, 7.245, 7.758], [0.907, 2.755, 10.577], [6.742, 3.076, 1.685], [9.293, 5.154, 0.816], [5.303, 5.773, 3.441], [9.306, 10.287, 4.334], [3.071, 5.284, 8.967], [7.228, 1.694, 6.532], [4.137, 9.219, 10.326], [6.214, 9.074, 4.915], [10.362, 10.525, 8.023], [0.891, 5.214, 3.216], [8.351, 7.099, 3.256], [4.47, 1.641, 9.587], [6.393, 6.545, 0.38], [10.594, 4.999, 8.571], [2.708, 10.395, 6.747], [6.186, 4.127, 8.915], [0.86, 10.274, 1.147], [3.703, 3.527, 1.496]], "O": [[1.456, 9.329, 8.038], [2.802, 4.891, 2.742], [10.498, 1.194, 4.521], [10.451, 8.995, 0.119], [2.831, 7.191, 10.11], [5.449, 9.806, 3.19], [2.166, 9.563, 10.561], [4.827, 7.876, 0.897], [5.318, 3.138, 0.231], [7.34, 0.017, 5.386], [4.327, 5.131, 5.116], [8.348, 7.156, 0.928], [4.737, 8.343, 6.029], [2.392, 9.876, 2.545], [4.868, 5.455, 1.429], [5.724, 1.428, 2.43], [6.487, 7.214, 4.217], [7.883, 9.143, 3.297], [4.747, 0.205, 0.278], [8.563, 0.877, 2.877], [2.325, 3.155, 5.776], [9.976, 8.142, 4.493], [7.955, 3.449, 8.105], [10.449, 6.219, 10.248], [10.66, 9.739, 2.834], [3.836, 6.379, 7.389], [2.728, 4.853, 0.233], [3.68, 0.463, 5.06], [1.326, 6.309, 8.184], [9.188, 6.096, 7.632], [1.409, 6.455, 4.743], [8.647, 6.147, 5.091], [8.635, 3.566, 2.103], [0.357, 3.971, 1.487], [3.688, 0.382, 8.308], [1.403, 7.169, 2.131], [9.156, 1.362, 7.412], [7.355, 4.687, 10.669], [0.439, 1.43, 1.485], [8.632, 10.521, 9.271], [7.107, 9.414, 0.475], [9.758, 3.609, 10.026], [5.429, 2.398, 6.08], [4.947, 8.781, 8.662], [3.207, 2.245, 3.061], [4.236, 3.558, 8.638], [1.496, 3.814, 8.925], [9.751, 9.774, 6.257], [3.816, 7.183, 3.483], [7.179, 7.356, 9.338], [7.321, 8.193, 6.585], [1.132, 0.832, 6.882], [5.337, 3.712, 3.159], [8.036, 2.997, 5.313], [0.003, 1.18, 9.66], [9.868, 8.431, 8.403], [9.888, 5.97, 2.598], [10.26, 3.958, 6.833], [2.836, 2.172, 0.151], [6.399, 1.8, 8.755], [7.638, 1.585, 0.526], [5.178, 5.864, 9.499], [0.127, 3.645, 4.163], [6.507, 5.312, 7.235], [2.214, 8.821, 5.406], [7.109, 5.674, 2.354]], "Zr": [[1.003, 7.969, 9.492]]}}, "run_times": ["melt and quench on the learned potential PET-MAD-S 1.6, 4 runs (99 atoms): 4,427 to 6,131 s each on 4 vCPUs (AMD EPYC).", "r²SCAN+rVV10 relaxation in VASP, 6 runs (99 atoms): 254 to 1,139 s each on 16 vCPUs (AMD EPYC, Intel Xeon).", "r²SCAN response to a field in VASP, 4 runs (99 atoms): 843 to 1,996 s each on 16 vCPUs (AMD EPYC, Intel Xeon).", "r²SCAN+rVV10 force constants in VASP, 4 runs (99 atoms): 534 to 1,005 s each on 16 vCPUs (AMD EPYC, Intel Xeon).", "r²SCAN+rVV10 elastic constants in VASP, 6 runs (99 atoms): 823 to 1,295 s each on 16 vCPUs (AMD EPYC, Intel Xeon).", "HSE06 levels in VASP, 4 runs (99 atoms): 173 to 1,068 s each on 16 vCPUs (AMD EPYC, Intel Xeon).", "r²SCAN optical spectrum in VASP, 4 runs (99 atoms): 512 to 818 s each on 16 vCPUs (AMD EPYC, Intel Xeon).", "melt and quench on the learned potential PET-MAD-S 1.6 (with VASP's single points, to correct its pressure), 2 runs (99 atoms): 7,315 to 7,684 s each on 4 vCPUs (AMD EPYC)."]}